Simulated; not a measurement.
{"formula": "SmAlO3", "space_group": "Pnma", "property": "the electronic and static permittivities, Born charges and optical vibrations at Γ", "method": {"name": "the dielectric response, starting from the crystal as relaxed in r²SCAN+D3", "program": "our DFT code", "run_in": "r²SCAN+D3", "as_run": ["Our DFT code calculated the response to a field and the vibrations at Γ by perturbation theory in r²SCAN+D3, for the relaxed crystal."], "by_quantity": ["birefringence: r²SCAN+D3, of the electrons alone, at long wavelengths; in size", "refractive index: r²SCAN+D3, of the electrons alone, at long wavelengths"], "in_general": "Perturbation theory gives the electronic permittivity and, except in most magnets, the Born charges. Where it can't take the ground state's functional, another stands in. Harmonic vibrations give the ions' part. Against measurements, r²SCAN's electronic permittivity was typically 5% off (HSE06's 2%), at worst 31% high or 66% low, and the top frequency 3%. Across 120 crystals, r²SCAN's static permittivity was typically 4% off below 20, and 21% above. Our DFT code gives the electrons' response and force constants. A repeat uses VASP. Our own scripts take slopes where runs give only forces or Berry phases, impose symmetry and sum rules, find the modes, and apply Gonze and Lee's formulas.", "caveats": ["Our PAW files hold the 4f electrons of Sm in the core, as those of a trivalent ion, so its 4f moments and levels are left out unless a method treats that shell by name."]}, "notes": ["Our DFT code calculated the response to a field and the vibrations at Γ by perturbation theory in r²SCAN+D3, for the relaxed crystal."], "values": {"electronic_permittivity": 4.1, "static_permittivity": 18.9, "refractive_index": 2.024, "birefringence": 0.041, "lowest_optical_vibration_at_Γ_in_cm⁻¹": 80, "highest_vibration_at_Γ_without_the_longitudinal_shift_in_cm⁻¹": 774, "highest_vibration_at_Γ_with_the_longitudinal_shift_in_cm⁻¹": 774}, "structure": {"cell": {"a": 5.268, "b": 7.443, "c": 5.271}, "sites": [["Sm", "4c", 0.027, 0.25, 0.4932], ["Al", "4a", 0, 0, 0], ["O", "4c", 0.4906, 0.25, 0.5673], ["O", "8d", 0.2245, 0.536, 0.7252]], "relaxed_in": "r²SCAN+D3", "starting_structure": "a measured one from the Crystallography Open Database"}, "notes_on_the_results": {"notes": ["Electronic permittivity ε∞, with the ions held: 4.10 along a, 4.01 along b and 4.18 along c, with a mean of 4.10. Well below the gap and above the vibrations, the mean gives a refractive index of 2.024, and the birefringence is 0.041.", "Born charges in e, as means over directions: Sm +4.11, Al +2.95, O1 −2.35, O2 −2.35.", "Static permittivity, with the ions free and the cell held: 20.9 along a, 17.7 along b and 17.9 along c, with a mean of 18.9. Of the 14.8 that the ions add to the mean, 3.77 comes from the vibration at 194 cm⁻¹ (kinetic energy 50% O, 35% Sm and 15% Al), 3.06 from that at 207 cm⁻¹ (51% O, 32% Sm and 17% Al) and 2.92 from that at 218 cm⁻¹ (49% O, 32% Sm and 19% Al). The lowest vibration that adds 0.1 or more is at 140 cm⁻¹ (90% Sm), and adds 0.37. The polar vibrations' mean frequency, weighted by what each adds and taken over inverse squares, is 232 cm⁻¹.", "Optical vibrations at Γ, without the longitudinal shift, run from 80 to 774 cm⁻¹, and number 57. The lowest one's kinetic energy is 86% Sm and 14% O, and the highest one's 100% O. With the field that a long polar wave brings, the polar vibrations reach 768 cm⁻¹ at most, so the highest frequency is still the 774 of one that isn't polar."]}, "run_times": {"this_calculation": ["Our DFT code, r²SCAN+D3 DFPT Γ-point phonons, permittivity and Born charges with their ground state (20 atoms, 54 k-points): 2.5 min on 16 vCPUs (AMD EPYC)."]}}